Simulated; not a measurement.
{"formula": "KAgZrTeSeS", "space_group": "P2_1/m", "property": "electric field gradients and quadrupole couplings", "method": {"name": "r²SCAN+rVV10", "program": "dft", "known_error": "In our tests on 74 crystals, 83 quadrupole couplings of various elements lay typically 10% from the measured ones, and within 25% four times in five, though small ones can be far off."}, "notes": ["The gradients are for atoms at rest. Vzz is the tensor's principal value of largest size. A coupling is the size of eQVzz/h, for the isotope's tabulated quadrupole moment Q (Stone, IAEA, INDC(NDS)-0833, 2021).", "Spin–orbit coupling is left out, which can move the gradients at and beside Te. In our tests it moved some heavy elements' by next to nothing, and Bi's in Bi₂Se₃ by over half.", "The remaining notes are on the crystal's structure and ground state.", "r²SCAN+rVV10 puts Cu's and Ag's filled d levels too high, so such a compound's gap is typically 0.6 to 1.1 eV too narrow, and can close."], "caution": "Some of these results are doubtful; see the notes after them.", "values": {"sites": {"K": {"Vzz_1e21_V_per_m2": -0.62, "asymmetry": 0.85, "Vzz_axis": "at 38° to its shortest bond (to S)", "isotope": "39K", "quadrupole_coupling_size_MHz": 0.898, "highest_NQR_line_MHz": 0.501}, "Ag": {"Vzz_1e21_V_per_m2": 2.79, "asymmetry": 0.75}, "Zr": {"Vzz_1e21_V_per_m2": -4.03, "asymmetry": 0.76, "isotope": "91Zr", "quadrupole_coupling_size_MHz": 17.1, "highest_NQR_line_MHz": 4.72}, "Te": {"Vzz_1e21_V_per_m2": 15.0, "asymmetry": 0.84}, "Se": {"Vzz_1e21_V_per_m2": 13.5, "asymmetry": 0.47}, "S": {"Vzz_1e21_V_per_m2": -1.73, "asymmetry": 0.05, "isotope": "33S", "quadrupole_coupling_size_MHz": 2.91, "highest_NQR_line_MHz": 1.45}}}, "structure": {"cell": {"a": 8.338, "b": 4.005, "c": 9.989, "beta": 110.73}, "sites": [["K", "2e", 0.2169, 0.25, 0.2038], ["Ag", "2e", 0.4209, 0.25, 0.8975], ["Zr", "2e", 0.8252, 0.25, 0.345], ["Te", "2e", 0.4174, 0.25, 0.6249], ["Se", "2e", 0.7751, 0.25, 0.0665], ["S", "2e", 0.9656, 0.25, 0.6275]], "relaxed_in": "r²SCAN+rVV10", "starting_structure": "a calculated one from the Open Quantum Materials Database"}, "ground_state": {"method": "r²SCAN+rVV10", "program": "dft", "energy_above_hull_meV_per_atom": 7, "magnetic_order": "none"}, "notes_on_the_results": {"notes": ["Where the asymmetry is near 1, Vzz's sign and axis say little."]}, "run_times": {"this_property": ["r²SCAN+rVV10 single point with electric field gradients (12 atoms, 120 k-points): 12 s on 16 vCPUs (Intel Xeon)."]}}